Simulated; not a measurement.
{"formula": "K2S3", "space_group": "Cmc2_1", "property": "second-order optical susceptibility", "method": {"name": "r²SCAN perturbation theory to third order, for the electrons at low frequency with the ions held, on the structure from r²SCAN+rVV10", "program": "The DFT code, with our own scripts for the figures over directions", "known_error": "In our tests on 17 crystals with gaps over 1.5 eV in r²SCAN, a main entry was typically 15% from the one measured with infrared light and at worst 3 times it, in NaNO₂, and small entries were far rougher."}, "notes": ["The response has local fields but no excitons, and keeps r²SCAN's own gap, which is about 1.6 eV on its k-mesh, though a mesh can miss the band edges.", "d is half of χ⁽²⁾, in Voigt's notation with x, y and z along a, b and c. Symmetry, and Kleinman's at low frequency, gives the entries that aren't listed, and all change sign in the inverted crystal.", "A powder's d is Kurtz and Perry's root mean square over orientations, which ignores phase matching. The largest d is a size, without its sign.", "A direction in square brackets is a lattice vector's.", "The remaining notes are on the crystal's structure and ground state.", "The gap in r²SCAN+rVV10 is typically 20 to 30% too narrow, by our tests."], "caution": "The crystal's structure or ground state is in some doubt; see the notes after the results.", "values": {"powder_d_pm_per_V": 36.0, "largest_d_with_pump_and_harmonic_polarised_alike_pm_per_V": 58.3, "light_polarised_for_that_d": "along [101]", "d_pm_per_V": {"d33": -45.3, "d31": -39.7, "d32": -3.57}, "refractive_indices_for_light_polarised": {"along a": 2.167, "along b": 1.768, "along c": 1.942}, "miller_ratio_pm_per_V": 1.533}, "structure": {"cell": {"a": 7.263, "b": 9.904, "c": 7.325}, "sites": [["K", "4a", 0, 0.077, 0], ["K", "4a", 0, 0.395, 0.2266], ["S", "4a", 0, 0.2956, 0.6811], ["S", "8b", 0.2298, 0.341, 0.8424]], "relaxed_in": "r²SCAN+rVV10", "starting_structure": "a measured one from the Crystallography Open Database"}, "ground_state": {"method": "r²SCAN+rVV10", "program": "dft", "energy_above_hull_meV_per_atom": 0, "magnetic_order": "none"}, "notes_on_the_results": {"notes": ["Miller's ratio is the powder's d over the cube of the mean linear susceptibility. The run bounds its own numerical error at 0.02 pm/V in an entry of d.", "The remaining notes are on the crystal's structure and ground state.", "Learned potentials relaxed some other structures of this formula and put them higher, and DFT didn't calculate them, so one may still be lower."]}, "run_times": {"this_property": ["r²SCAN DFPT Raman tensors and χ⁽²⁾ with their ground state (10 atoms, 4×4×4 k-mesh, 100-point k-mesh for the density and further k-points of its own for the field's response): 84 s on 16 vCPUs (AMD EPYC)."]}}